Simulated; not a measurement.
{"stack_from_the_bottom_up": "Ru(0001) | Al3Sc(111)", "subject": "The electrical resistance and the adhesion of a clean, sharp join of two conductors, as at the floor of a via in a chip's wiring.", "series": ["Sharp joins with Ru(0001) (what changes is the other conductor, and with it the match of the lattices)", "Sharp joins with Al3Sc(111) (what changes is the other conductor, and with it the match of the lattices)"], "method": {"structure": "Plane-wave PAW r²SCAN in our DFT code, at 0 K, with a smooth cutoff centred on 450 eV and no spin–orbit coupling. The slab has 125 atoms and 85 Å², with vacuum beyond it and a dipole correction. Its crystals share one plane lattice, at which each bulk was relaxed along the normal. Each lead's outer planes keep that bulk's spacing, and the upper ones move as one block. The rest was relaxed with 12 k-points in the plane and 0.2 eV of Gaussian smearing, without spin.", "search": "The learned potentials PET-MAD-XS and PET-MAD proposed forms, in 360 relaxations and short anneals. Those varied each crystal's translation and twin, and the number of each lead's atoms at its face (by whole formula units), which come from or go to its bulk. 2 of 2 independent searches ended within 0.01 J/m² of PET-MAD's lowest. r²SCAN relaxed 3 forms, and the lowest that kept both leads' crystals whole is given. The faces, their terminations and orientation, and the repeat were chosen, and not searched. The interfaces were kept sharp, so mixing and reaction weren't tried.", "resistance": "Landauer transmission at zero bias between two semi-infinite perfect crystals, from plane-wave PAW DFT in our DFT code, in r²SCAN, PBEsol and LAK (the meta-GGA of Lebeda, Aschebrock and Kümmel), all on one structure. The junction's potential comes from a slab of 238 atoms, with about 15 Å or more of each crystal, k-points that span 38 Å or more, a Gaussian smearing of 0.1 eV and no search for lower electronic states. Each crystal's potential comes from a bulk run of its own. The plane waves fade out smoothly around 450 eV in r²SCAN, 360 eV in PBEsol and 570 eV in LAK. The conductance per area, G, is averaged over the electrons' energies at 300 K, with the atoms at rest, and is summed over 74 inequivalent k-points in r²SCAN, on a fixed mesh of 12×12. With G₁ and G₂ the perfect crystals' ballistic conductances, the specific resistance is 1/G − (1/G₁ + 1/G₂)/2, a formula that takes the arriving electrons' directions to be randomised. 1 fΩ m² is 10⁻¹⁵ Ω m².", "adhesion": "The work of adhesion parts two materials. A bare lead is left with a perfect, pure face, for which any atoms come from or go to its bulk. Each half keeps the stack's plane lattice, and was shaken and relaxed by r²SCAN, with no search for reconstructions. The energies are single points with 22 k-points and 0.15 eV of smearing, extrapolated to none, each with a search for lower electronic states, which tries other magnetic orders in r²SCAN only. PBEsol and RPBE use r²SCAN's structures, scaled evenly to their own mean volume of the two leads."}, "checks_and_errors": {"resistance": "This method missed its lab check. On sharp joins of 27 pairs of elemental metals, the main method differed from the resistances measured in cold, mostly sputtered multilayers by a factor of 1.8 on average, with 16 too high, and several off by over threefold. A magnet counted by a quarter of the sum of its two spins' resistances. Without the 4 pairs that mix most in those samples the mean factor was 1.6. Where two pairs' measurements differ by over 75%, it ordered them rightly 83% of the time. Through a layer of h-BN it was many orders of magnitude under the one measurement, whose transferred sheet may not have been in clean contact. We found no usable measurement for a conducting liner, a residue or a compound's join. As a second code, SIESTA with TBtrans repeated 88 of our smaller junctions in PBEsol, on the same structures and by the same formula. Of those, 53 had a liner or residue, and 81 were drawn at random. It gave no result on 2 more. It hadn't finished 2 more. Our DFT code's whole resistance differed from SIESTA's by a median 1.9%, and by at most 17%.", "adhesion": "Works of adhesion missed our lab check, on 12 similar pairs, nearly all with Cu. Clean cells at 0 K differed from the measurements, most of which were made hot, by 99% of their size on average (10 too high).", "our_tests_of_these_stacks": "In 12 stacks, longer leads with refined k-points moved the resistance by under 4%, but by 9% through graphene. In eight, denser k-points moved the work by under 1%. Relaxing 4 Å more of each lead moved the work by up to 3%, and the resistance by up to 4% in six joins and by 5, 9 and 21% through three crystalline films. In 12 joins drawn at random, a search of twice the effort from another seed found a form over 0.01 J/m² lower once, by 0.02 J/m². Another orientation can change both values far more. ", "limits": "A real join is often rough, mixed or contaminated. A small repeat has no widely spaced misfit dislocations, and fixes the crystals' orientation and strain."}, "layers_in_r²SCAN": {"lower Ru": {"crystal": "hcp", "surface_cells": 13, "principal_strains_in_the_plane_percent": [1.3, 1.3], "strain_along_the_normal_percent": -0.7}, "upper Al3Sc": {"crystal": "L12", "surface_cells": 3, "principal_strains_in_the_plane_percent": [-1.3, -1.3], "strain_along_the_normal_percent": 0.5, "least_angle_between_its_closest_rows_and_those_of_the_crystal_below_deg": 16}, "atoms_added_to_the_lower_and_the_upper_lead's_perfect_face": [0, 0]}, "resistance": {"by_method": {"r²SCAN": {"specific_resistance_fOhm_m2": 1.52, "conductance_per_fOhm_m2": 0.3658, "perfect_crystal's_ballistic_conductance_per_fOhm_m2": {"lower Ru": 1.67, "upper Al3Sc": 0.546}, "percent_of_channels_reflected": {"lower Ru": 78.1, "upper Al3Sc": 33.0}, "percent_that_must_reflect_for_want_of_a_channel_at_the_same_wavevector_of_this_cell": {"lower Ru": 67.0, "upper Al3Sc": 0.0}, "change_in_the_resistance_on_every_other_k_point_percent": 2.3}, "PBEsol": {"specific_resistance_fOhm_m2": 1.5, "conductance_per_fOhm_m2": 0.3685, "perfect_crystal's_ballistic_conductance_per_fOhm_m2": {"lower Ru": 1.66, "upper Al3Sc": 0.548}, "percent_of_channels_reflected": {"lower Ru": 77.8, "upper Al3Sc": 32.7}, "percent_that_must_reflect_for_want_of_a_channel_at_the_same_wavevector_of_this_cell": {"lower Ru": 67.0, "upper Al3Sc": 0.0}, "change_in_the_resistance_on_every_other_k_point_percent": 2.3}, "LAK": {"specific_resistance_fOhm_m2": 1.52, "conductance_per_fOhm_m2": 0.3656, "perfect_crystal's_ballistic_conductance_per_fOhm_m2": {"lower Ru": 1.68, "upper Al3Sc": 0.547}, "percent_of_channels_reflected": {"lower Ru": 78.2, "upper Al3Sc": 33.2}, "percent_that_must_reflect_for_want_of_a_channel_at_the_same_wavevector_of_this_cell": {"lower Ru": 68.0, "upper Al3Sc": 1.0}, "change_in_the_resistance_on_every_other_k_point_percent": 2.7}}, "range_across_methods_as_percent_of_their_mean": 1.6, "what_it_adds_to_a_via_of_10_by_10_nm_in_r²SCAN_ohm": 15.2, "specific_resistance_if_the_join_scattered_every_electron_at_random_from_r²SCAN's_leads_fOhm_m2": 1.22}, "adhesion": {"lower Ru | upper Al3Sc": {"work_of_adhesion_J_m2": {"r²SCAN": 3.89, "PBEsol": 4.07, "RPBE": 3.26}, "work_functions_of_the_parted_faces_in_r²SCAN_eV": {"lower half": 4.89, "upper half": 4.32}}}, "other_low_forms": [{"r²SCAN_energy_over_the_given_form_J_m2": 0.011, "r²SCAN_specific_resistance_fOhm_m2": 1.53}], "with_copper_for_comparison": {"Cu(111) | Ru(0001)": {"specific_resistance_fOhm_m2": {"r²SCAN": 1.05, "PBEsol": 1.06, "LAK": 1.04}, "work_of_adhesion_J_m2": {"r²SCAN": 3.33, "PBEsol": 3.56, "RPBE": 2.57}}, "Cu(111) | Al3Sc(111)": {"specific_resistance_fOhm_m2": {"r²SCAN": 1.59, "PBEsol": 1.6, "LAK": 1.6}, "work_of_adhesion_J_m2": {"r²SCAN": 2.57, "PBEsol": 2.73, "RPBE": 1.98}}}, "bonds_and_charges_in_r²SCAN": {"lower Ru | upper Al3Sc": {"spacing_of_the_two_first_layers_A": 2.2, "their_ranges_of_heights_A": [0.22, 0.22], "pairs_of_the_two_materials": {"Ru-Al": {"shortest_A": 2.43, "within_3.19_A": {"per_nm2": 31.9, "mean_A": 2.73}}, "Ru-Sc": {"shortest_A": 2.47, "within_3.48_A": {"per_nm2": 8.3, "mean_A": 2.74}}}, "atoms_at_the_interface": {"lower Ru": {"Ru": {"atoms": 13, "mean_bader_charge_e": -0.65}}, "upper Al3Sc": {"Sc": {"atoms": 3, "mean_bader_charge_e": 1.34}, "Al": {"atoms": 9, "mean_bader_charge_e": 0.49}}}}, "the leads' deeper relaxed planes": {"lower Ru": {"Ru": {"atoms": 26, "mean_bader_charge_e": 0.01}}, "upper Al3Sc": {"Sc": {"atoms": 6, "mean_bader_charge_e": 1.26}, "Al": {"atoms": 18, "mean_bader_charge_e": -0.44}}}, "net_bader_charge_e_per_nm2": {"lower Ru": -9.6, "upper Al3Sc": 9.6}}, "structure": {"about": "The relaxed slab. Its first 26 atoms and its next 24 are perfect crystal, which the lower and the upper lead continue.", "cell_A": [[9.8802, 0.0, 0.0], [-4.9401, 8.5565, 0.0], [0.0, 0.0, 34.0]], "atoms_A": [["Ru", 0.0, 0.0, 8.616], ["Ru", -0.76, 2.633, 8.616], ["Ru", -1.52, 5.266, 8.616], ["Ru", -2.28, 7.898, 8.616], ["Ru", 1.9, 1.975, 8.616], ["Ru", 1.14, 4.607, 8.616], ["Ru", 0.38, 7.24, 8.616], ["Ru", 4.56, 1.316, 8.616], ["Ru", 3.8, 3.949, 8.616], ["Ru", 3.04, 6.582, 8.616], ["Ru", 7.22, 0.658, 8.616], ["Ru", 6.46, 3.291, 8.616], ["Ru", 5.7, 5.924, 8.616], ["Ru", -3.8, 7.459, 6.5], ["Ru", 0.38, 1.536, 6.5], ["Ru", -0.38, 4.169, 6.5], ["Ru", -1.14, 6.801, 6.5], ["Ru", 3.04, 0.878, 6.5], ["Ru", 2.28, 3.51, 6.5], ["Ru", 1.52, 6.143, 6.5], ["Ru", 5.7, 0.219, 6.5], ["Ru", 4.94, 2.852, 6.5], ["Ru", 4.18, 5.485, 6.5], ["Ru", 3.42, 8.118, 6.5], ["Ru", 7.6, 2.194, 6.5], ["Ru", 6.84, 4.827, 6.5], ["Sc", 0.012, 5.708, 24.321], ["Sc", 4.952, 2.855, 24.321], ["Sc", 0.012, 0.003, 24.321], ["Al", 0.012, 2.855, 24.321], ["Al", 4.952, 0.003, 24.321], ["Al", 4.952, 5.708, 24.321], ["Al", -2.458, 4.281, 24.321], ["Al", 2.482, 1.429, 24.321], ["Al", 2.482, 7.134, 24.321], ["Al", 2.482, 4.281, 24.321], ["Al", 7.422, 1.429, 24.321], ["Al", -2.458, 7.134, 24.321], ["Sc", -3.282, 5.708, 26.692], ["Sc", 1.658, 2.855, 26.692], ["Sc", 6.599, 0.003, 26.692], ["Al", 6.599, 2.855, 26.692], ["Al", 1.658, 0.003, 26.692], ["Al", 1.658, 5.708, 26.692], ["Al", 4.128, 4.281, 26.692], ["Al", -0.812, 1.429, 26.692], ["Al", -0.812, 7.134, 26.692], ["Al", -0.812, 4.281, 26.692], ["Al", 4.128, 1.429, 26.692], ["Al", 4.128, 7.134, 26.692], ["Ru", -3.83, 7.424, 14.958], ["Ru", 0.427, 1.528, 14.957], ["Ru", -0.418, 4.203, 14.968], ["Ru", -1.091, 6.819, 14.968], ["Ru", 3.129, 0.823, 14.959], ["Ru", 2.299, 3.448, 14.92], ["Ru", 1.512, 6.095, 14.968], ["Ru", 5.747, 0.272, 14.919], ["Ru", 4.941, 2.853, 14.744], ["Ru", 4.09, 5.436, 14.96], ["Ru", 3.404, 8.166, 14.957], ["Ru", 7.602, 2.301, 14.956], ["Ru", 6.774, 4.844, 14.92], ["Ru", -0.001, -0.001, 12.843], ["Ru", -0.743, 2.632, 12.849], ["Ru", -1.532, 5.285, 12.864], ["Ru", -2.29, 7.884, 12.848], ["Ru", 1.905, 1.941, 12.845], ["Ru", 1.128, 4.589, 12.864], ["Ru", 0.401, 7.24, 12.864], ["Ru", 4.571, 1.285, 12.809], ["Ru", 3.766, 3.954, 12.808], ["Ru", 3.033, 6.597, 12.849], ["Ru", 7.246, 0.68, 12.843], ["Ru", 6.48, 3.317, 12.807], ["Ru", 5.668, 5.936, 12.844], ["Ru", -3.805, 7.458, 10.732], ["Ru", 0.383, 1.532, 10.733], ["Ru", -0.382, 4.175, 10.749], ["Ru", -1.133, 6.8, 10.748], ["Ru", 3.035, 0.865, 10.729], ["Ru", 2.264, 3.5, 10.726], ["Ru", 1.515, 6.138, 10.749], ["Ru", 5.716, 0.211, 10.726], ["Ru", 4.939, 2.852, 10.719], ["Ru", 4.17, 5.495, 10.729], ["Ru", 3.421, 8.123, 10.733], ["Ru", 7.613, 2.197, 10.729], ["Ru", 6.839, 4.846, 10.726], ["Sc", 0.006, 5.708, 17.29], ["Sc", 4.948, 2.857, 17.215], ["Sc", 0.006, 0.003, 17.241], ["Al", 0.0, 2.852, 17.074], ["Al", -0.227, 8.547, 17.138], ["Al", 5.201, 5.728, 17.097], ["Al", -2.335, 4.088, 17.136], ["Al", 2.332, 1.641, 17.099], ["Al", 2.486, 7.126, 17.076], ["Al", 2.579, 4.487, 17.139], ["Al", 7.304, 1.194, 17.095], ["Al", -2.465, 7.144, 17.076], ["Sc", -3.252, 5.69, 19.56], ["Sc", 1.652, 2.894, 19.561], ["Sc", 1.621, 8.539, 19.56], ["Al", 6.59, 2.825, 19.562], ["Al", 1.659, 0.028, 19.56], ["Al", 1.675, 5.717, 19.581], ["Al", 4.153, 4.293, 19.561], ["Al", 9.041, 1.422, 19.561], ["Al", -0.834, 7.148, 19.581], ["Al", -0.819, 4.259, 19.582], ["Al", 4.101, 1.449, 19.562], ["Al", 4.143, 7.119, 19.56], ["Sc", 3.308, 5.708, 21.925], ["Sc", -1.638, 2.852, 21.925], ["Sc", 3.301, 0.007, 21.924], ["Al", 3.309, 2.86, 21.943], ["Al", 8.245, 0.001, 21.943], ["Al", -1.641, 5.706, 21.953], ["Al", 0.836, 4.279, 21.954], ["Al", 5.766, 1.432, 21.944], ["Al", -4.106, 7.136, 21.943], ["Al", 5.774, 4.274, 21.943], ["Al", 0.83, 1.429, 21.943], ["Al", 0.833, 7.138, 21.954]]}, "run_times": ["r²SCAN relaxation of a bulk crystal, in our DFT code (2 atoms): 7 s on 8 vCPUs (AMD EPYC).", "r²SCAN relaxation of a bulk crystal, in our DFT code (4 atoms): 8 s on 16 vCPUs (AMD EPYC).", "r²SCAN relaxation of the bulk crystals on their common plane lattice, in our DFT code (4 atoms): 30 s on 16 vCPUs (AMD EPYC).", "search for the stack's forms with the learned potentials PET-MAD-XS and PET-MAD, 2 runs (125 atoms): 521 to 909 s each on 16 vCPUs (AMD EPYC).", "r²SCAN relaxation of the stack, in our DFT code, 3 runs (125 atoms): 16 to 25 s each on one H200.", "r²SCAN single point, in our DFT code, 4 runs (60 to 125 atoms): 24 to 66 s each on one H200.", "r²SCAN relaxation of one of the parted halves, in our DFT code, 2 runs (60 to 65 atoms): 10 to 14 s each on one H200.", "PBEsol relaxation of a bulk crystal, in our DFT code (2 atoms): 10 s on 8 vCPUs (AMD EPYC).", "PBEsol relaxation of a bulk crystal, in our DFT code (4 atoms): 8 s on 16 vCPUs (AMD EPYC).", "PBEsol single point, in our DFT code, 3 runs (60 to 125 atoms): 13 to 29 s each on one H200.", "RPBE relaxation of a bulk crystal, in our DFT code (2 atoms): 7 s on 8 vCPUs (AMD EPYC).", "RPBE relaxation of a bulk crystal, in our DFT code (4 atoms): 12 s on 16 vCPUs (AMD EPYC).", "RPBE single point, in our DFT code, 3 runs (60 to 125 atoms): 13 to 28 s each on one H200.", "r²SCAN transmission in our DFT code, 2 runs (238 atoms): 124 to 147 s each on one H200.", "PBEsol transmission in our DFT code (238 atoms): 115 s on one H200.", "LAK transmission in our DFT code (238 atoms): 154 s on one H200."]}